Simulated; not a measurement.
{"formula": "AgAlS2", "space_group": "P3m1", "property": "spin–orbit splittings at the band edges", "method": {"name": "r²SCAN with spin–orbit coupling", "program": "dft", "known_error": "In our tests on 11 semiconductors with no atom heavier than tellurium, r²SCAN's split-off energies were typically 5% under the measured ones (in Carrier and Wei, arXiv:cond-mat/0403409), while its gaps are usually too narrow, and its spin splittings have had only one test against measurement (Sakano et al., arXiv:1205.3005)."}, "notes": ["The bands, and so the gap, were made self-consistent with spin–orbit coupling, with no atom moved.", "Coordinates of k are in the reciprocal axes of the conventional cell.", "The remaining notes are on the crystal's structure and ground state.", "The measured crystal that matches it was made under high pressure, and may be only metastable at normal pressure.", "A real form can lie above another if it is made at high pressure or temperature. DFT can also misrank two forms, as r²SCAN puts rutile above anatase, and hcp Co above bcc.", "r²SCAN puts Cu's and Ag's filled d levels too high, so such a compound's gap is typically 0.6 to 1.1 eV too narrow, and can close."], "structure": {"cell": {"a": 3.518, "c": 6.852}, "sites": [["Ag", "1a", 0, 0, 0], ["Al", "1b", "1/3", "2/3", 0.4651], ["S", "1a", 0, 0, 0.6461], ["S", "1c", "2/3", "1/3", 0.2613]], "relaxed_in": "r²SCAN", "starting_structure": "a measured one from the Crystallography Open Database"}, "values": {"r²SCAN_gap_without_the_coupling_eV": 2.32, "r²SCAN_gap_with_the_coupling_eV": 2.31, "valence_top_at": "near k = (0, 0.15, 0.07)", "conduction_bottom_at": "Γ", "valence_spin_splitting_meV": 17, "conduction_spin_splitting_meV": 0, "conduction_spin_splitting_coefficient_α_eV_Å": "under 0.05"}, "measured": ["Measured on AgAlS2 (chalcopyrite, I-42d): band gap 3.13 eV.", "Measured on AgAlS2 (I-42d): band gap 3.19 eV (single crystal, 300 K, thermoreflectance).", "Measured on AgAlS2 (I-42d): band gap 3.13 eV (single crystal, room-temperature gap)."], "ground_state": {"method": "r²SCAN", "program": "dft", "energy_above_hull_meV_per_atom": 74, "magnetic_order": "none"}, "notes_on_the_results": {"notes": ["Without the coupling, neither edge is a threefold level that lies clear of the other bands, so no split-off energy is given.", "Spins at the valence edge: the band's two branches lie 17 meV apart. The edge is a valley away from the k-points at which time reversal makes them meet, so it has no Rashba coefficient.", "Spins at the conduction edge: the band's two branches lie within 1 meV of each other. Near Γ they have no splitting that is linear in k, or one with a coefficient under 0.05 eV Å.", "The remaining notes are on the crystal's structure and ground state.", "The crystal lies 74 meV per atom above another structure of this formula, a measured one (COD 1509153) in space group I-42d."]}, "run_times": {"this_property": ["r²SCAN+SOC single point with band energies (4 atoms, 196 k-points, with a search for the band edges): 62 s on 4 vCPUs (AMD EPYC)."]}}